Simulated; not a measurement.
{"material": "amorphous SiO₂/largely crystalline HfO₂ with an oxide layer of 75% Lu and 25% Nb", "family": "dipole layers between amorphous silica and largely crystalline hafnia", "design": {"dopant": "Lu", "codopant": "Nb", "share": 25}, "added_cations_1e14_per_cm2": {"Lu": 5.44, "Nb": 1.81}, "method": "Learned potentials made this structure. NEP89 quenched the two films, and PET-MAD relaxed them, and then, with every mass set to 25 u, melted the middle of the stack at 5000 K, held it at 3200 K for 4.5 ps, cooled it to 1400 K in 9 ps and then to 100 K, and relaxed it. r²SCAN at 500 eV (PAW, Γ point, dipole correction) then relaxed it for up to 12 steps, towards 0.12 eV/Å. Atoms tagged 0 stayed where the potentials put them, and those tagged 2 moved as one body. The undoped stacks' and crystalline oxides' values were calculated beforehand in the DFT code, with the same PAW files. A threshold shift is the vacuum step of a blank, which is the same stack with a layer of HfO₂, less this stack's.", "check_against_measurements": "This method missed its check: for six elements, differences between mean shifts were 0.32 V off, where 0.25 was allowed and predicting no change gives 0.44. That supports a large change's direction, and not its size. The other quantities are unchecked. No measured shift was compared for Lu. No measured shift was compared for Nb.", "limits": "There is no silicon channel, gate metal or fixed charge, and the layer was put at the interface by hand. The potentials have no explicit long-range electrostatics. PET-MAD's energies favour large dipoles more than r²SCAN's do, so it probably exaggerates differences between layers. The slab's free faces can set its gap. The melt's height is fixed by an assumed volume for each oxide, which the added thickness mostly repeats.", "note": "This is one small glass. Its step scatters from glass to glass by 0.6 to 1.2 V, depending on the layer, so only the mean of many is a prediction. A state's shares are as the DFT code divides it among the atoms, and another division would give other shares.", "zero_of_the_shifts": "The blank only adds HfO₂ to HfO₂, which should shift nothing, yet its vacuum step lies 0.26 ± 0.05 V from that of the stack with no layer, for an unknown cause. So the zero of these shifts is unsure by about that much, and those from the blank were mostly more negative than the measured ones. This layer's mean shift is negative from the blank and positive from the stack with no layer, so the calculation doesn't show which way it moves a threshold.", "threshold_shift_of_all_cells_V": {"mean": -0.088, "standard_error": 0.078, "cells": 126, "mean_from_the_stack_with_no_layer": 0.186}, "r2SCAN": {"vacuum_step_hafnia_less_silica_eV": -1.72, "slab_gap_eV": 3.296, "highest_filled_state_shares": {"Si": 0.03, "O": 0.91, "Hf": 0.0, "Lu": 0.05, "Nb": 0.0}, "lowest_empty_state_shares": {"Si": 0.0, "O": 0.34, "Hf": 0.04, "Lu": 0.01, "Nb": 0.6}, "threshold_shift_V": -0.059, "largest_force_left_eV_per_angstrom": 0.363, "dopants": {"Lu": {"effective_coordination_number": 4.82, "oxygen_bond_angstrom": 2.191, "share_of_its_oxygens_on_Si": 0.58, "share_of_its_oxygens_on_Hf": 0.54}, "Nb": {"effective_coordination_number": 4.17, "oxygen_bond_angstrom": 1.895, "share_of_its_oxygens_on_Si": 0.22, "share_of_its_oxygens_on_Hf": 0.44}}, "Si_O_Si_bridges": 37, "oxygens_on_one_Si": 22, "O_O_bonds": 0}, "structure_from_the_learned_potentials": {"cell_angstrom": [10.5, 10.5, 29.0], "elements": "Si O O Si O O O O O O O O O O Si O O O O Si O Si O Si O O O Si O O Si O Si Si O O O O O Si O O Si Si Si Si Si O O O O O O Si Si O O O Si Si Si Si O O O O O O Si Si O O O O O Hf O O Hf Hf O O O Hf Hf O Hf O Hf O O Hf O O O O O O O O O O Hf Hf O Hf O Hf Hf Hf O O Hf O O O O O O O O Hf O O O O O O Hf O O Hf O Hf Hf O Hf O Hf Hf Hf O O O Lu O Nb Lu O O Lu Lu O O O O O O Lu O Lu O O Nb O O", "tags": "0110000011001011011111110101001001100110111010111110011011000011000001101222211212122212221112222212212111211111211122111211212112221111222121221111111111111111111111", "positions_angstrom": [[5.218, 5.362, 7.849], [2.97, 8.662, 11.275], [8.356, 3.76, 9.223], [4.324, 3.213, 5.96], [1.137, 1.319, 5.775], [6.629, 0.207, 5.978], [0.399, 10.289, 7.93], [4.559, 6.758, 7.29], [0.439, 4.522, 9.373], [3.865, 4.245, 13.03], [2.836, 3.386, 5.318], [2.194, 7.564, 6.505], [1.085, 8.794, 9.785], [7.838, 1.337, 8.095], [1.088, 3.038, 9.13], [9.05, 6.243, 9.816], [4.456, 1.588, 6.088], [9.017, 8.877, 9.633], [6.651, 5.257, 11.64], [9.701, 8.182, 15.739], [5.206, 5.461, 9.454], [4.741, 0.7, 9.602], [1.839, 10.241, 14.633], [8.09, 1.948, 12.226], [0.028, 6.51, 5.357], [3.128, 0.335, 9.885], [10.154, 7.907, 7.511], [2.623, 9.294, 9.842], [5.563, 3.87, 5.084], [4.366, 4.037, 7.382], [1.533, 1.286, 18.408], [4.326, 9.26, 6.137], [7.028, 4.199, 5.785], [9.443, 4.954, 8.967], [8.62, 7.572, 11.993], [3.38, 8.829, 8.502], [7.637, 2.713, 5.994], [5.489, 10.389, 10.837], [8.662, 9.388, 15.518], [1.472, 2.885, 6.054], [2.513, 6.82, 13.321], [6.754, 7.478, 10.123], [5.574, 0.354, 12.406], [0.607, 7.782, 6.187], [3.549, 7.724, 12.413], [0.201, 0.11, 6.308], [8.358, 7.581, 10.397], [4.921, 2.25, 9.916], [9.877, 3.392, 15.934], [0.595, 8.445, 16.605], [6.487, 1.734, 12.526], [1.792, 2.91, 7.646], [9.182, 0.542, 5.997], [5.834, 6.261, 10.722], [8.684, 2.165, 9.222], [9.522, 5.233, 7.407], [1.661, 2.896, 14.429], [1.997, 2.807, 10.401], [10.381, 8.952, 8.743], [7.81, 1.194, 6.493], [5.103, 0.162, 6.53], [3.623, 8.076, 7.076], [10.277, 2.052, 9.008], [8.365, 1.576, 10.693], [5.194, 0.178, 8.137], [0.514, 9.245, 5.473], [6.644, 5.122, 7.08], [0.252, 3.848, 5.581], [9.777, 5.136, 5.819], [5.693, 0.831, 16.678], [4.678, 6.85, 11.702], [8.309, 4.967, 5.098], [7.142, 9.844, 20.227], [5.446, 8.45, 22.092], [5.447, 5.731, 21.907], [1.949, 6.985, 23.489], [1.948, 5.732, 21.907], [7.616, 1.82, 19.484], [8.97, 5.52, 19.725], [5.444, 1.73, 23.481], [8.497, 3.398, 12.852], [3.694, 0.437, 23.845], [7.502, 6.95, 19.484], [7.195, 9.568, 22.378], [0.196, 4.323, 22.395], [1.943, 3.205, 22.099], [3.645, 8.916, 18.392], [7.193, 2.877, 23.915], [8.943, 1.73, 23.483], [8.946, 3.208, 22.102], [10.436, 6.815, 19.266], [3.555, 3.29, 17.924], [8.466, 4.728, 17.931], [7.195, 8.132, 23.911], [1.939, 0.482, 21.894], [8.95, 5.736, 21.913], [8.943, 0.483, 21.894], [1.948, 8.452, 22.091], [3.564, 8.571, 16.33], [0.194, 2.877, 23.916], [5.444, 0.479, 21.893], [7.141, 4.482, 20.215], [3.696, 4.32, 22.388], [9.032, 0.432, 19.8], [0.178, 4.496, 20.27], [5.562, 5.852, 19.694], [3.697, 8.134, 23.91], [1.742, 5.645, 19.627], [7.052, 8.64, 18.551], [7.08, 3.316, 18.328], [7.178, 7.223, 14.385], [3.706, 4.941, 19.899], [5.447, 6.984, 23.49], [2.717, 2.011, 19.246], [5.11, 7.684, 19.091], [9.026, 6.886, 16.449], [7.193, 0.435, 23.85], [3.699, 5.688, 23.862], [3.912, 9.881, 20.126], [6.398, 7.897, 16.772], [5.638, 10.431, 15.381], [3.697, 9.568, 22.374], [10.42, 7.999, 14.277], [1.795, 2.105, 16.962], [7.197, 5.689, 23.868], [2.275, 7.579, 18.966], [8.947, 8.455, 22.1], [0.094, 9.651, 20.313], [0.443, 8.648, 18.649], [5.446, 3.204, 22.096], [0.204, 5.689, 23.871], [1.943, 1.73, 23.482], [5.689, 10.3, 17.988], [5.563, 8.426, 14.912], [7.245, 6.042, 16.322], [6.93, 1.948, 16.664], [0.198, 9.57, 22.376], [0.191, 0.435, 23.851], [8.949, 6.987, 23.496], [2.009, 8.4, 14.936], [7.196, 4.322, 22.393], [10.496, 1.448, 18.854], [3.694, 2.878, 23.911], [0.201, 8.133, 23.909], [3.697, 2.754, 11.484], [5.23, 2.818, 18.929], [1.151, 3.801, 15.942], [8.509, 9.245, 13.427], [1.89, 10.188, 18.209], [3.552, 3.956, 15.926], [5.395, 0.899, 19.892], [3.084, 1.334, 14.838], [1.585, 5.55, 15.314], [3.94, 8.683, 13.679], [8.947, 9.396, 18.362], [8.762, 0.922, 13.315], [1.867, 4.568, 17.939], [7.414, 4.571, 15.011], [8.274, 2.605, 14.915], [4.133, 1.037, 12.904], [7.969, 5.607, 13.092], [5.886, 5.096, 17.8], [4.278, 1.61, 16.738], [3.428, 5.244, 14.482], [4.787, 6.369, 14.987], [6.347, 9.599, 13.15]]}, "structure_after_r2SCAN": {"cell_angstrom": [10.5, 10.5, 29.0], "elements": "Si O O Si O O O O O O O O O O Si O O O O Si O Si O Si O O O Si O O Si O Si Si O O O O O Si O O Si Si Si Si Si O O O O O O Si Si O O O Si Si Si Si O O O O O O Si Si O O O O O Hf O O Hf Hf O O O Hf Hf O Hf O Hf O O Hf O O O O O O O O O O Hf Hf O Hf O Hf Hf Hf O O Hf O O O O O O O O Hf O O O O O O Hf O O Hf O Hf Hf O Hf O Hf Hf Hf O O O Lu O Nb Lu O O Lu Lu O O O O O O Lu O Lu O O Nb O O", "tags": "0110000011001011011111110101001001100110111010111110011011000011000001101222211212122212221112222212212111211111211122111211212112221111222121221111111111111111111111", "positions_angstrom": [[5.218, 5.362, 7.849], [3.011, 8.153, 11.115], [8.385, 3.75, 9.254], [4.324, 3.213, 5.96], [1.137, 1.319, 5.775], [6.629, 0.207, 5.978], [0.399, 10.289, 7.93], [4.559, 6.758, 7.29], [0.469, 4.485, 9.4], [4.104, 3.994, 12.895], [2.836, 3.386, 5.318], [2.194, 7.564, 6.505], [1.067, 8.832, 9.827], [7.838, 1.337, 8.095], [1.081, 2.993, 9.109], [9.147, 6.257, 9.757], [4.456, 1.588, 6.088], [9.002, 8.897, 9.592], [7.051, 5.213, 11.568], [9.662, 7.77, 15.774], [5.326, 5.408, 9.452], [4.835, 0.575, 9.668], [1.742, 9.65, 14.312], [8.322, 1.791, 12.139], [0.028, 6.51, 5.357], [3.27, 0.113, 10.157], [10.154, 7.907, 7.511], [2.657, 9.129, 9.895], [5.563, 3.87, 5.084], [4.366, 4.037, 7.382], [1.943, 0.813, 18.294], [4.326, 9.26, 6.137], [7.028, 4.199, 5.785], [9.483, 4.926, 8.958], [8.847, 7.542, 11.902], [3.38, 8.829, 8.502], [7.637, 2.713, 5.994], [5.768, 10.268, 10.765], [8.833, 9.125, 15.498], [1.472, 2.885, 6.054], [2.722, 6.53, 13.313], [6.825, 7.433, 10.141], [5.856, 0.189, 12.342], [0.607, 7.782, 6.187], [3.698, 7.436, 12.342], [0.201, 0.11, 6.308], [8.424, 7.567, 10.342], [4.87, 2.106, 10.103], [10.348, 2.912, 15.606], [0.666, 7.883, 16.486], [6.748, 1.559, 12.574], [1.792, 2.91, 7.646], [9.182, 0.542, 5.997], [6.045, 6.11, 10.725], [8.704, 2.155, 9.181], [9.522, 5.233, 7.407], [2.343, 2.287, 14.322], [1.92, 2.626, 10.395], [10.381, 8.952, 8.743], [7.81, 1.194, 6.493], [5.103, 0.162, 6.53], [3.623, 8.076, 7.076], [10.27, 2.049, 8.877], [8.462, 1.435, 10.602], [5.194, 0.178, 8.137], [0.514, 9.245, 5.473], [6.644, 5.122, 7.08], [0.252, 3.848, 5.581], [9.777, 5.136, 5.819], [6.026, 0.53, 16.54], [4.922, 6.582, 11.805], [8.309, 4.967, 5.098], [7.592, 9.293, 20.01], [5.898, 7.955, 21.922], [5.899, 5.236, 21.738], [2.401, 6.49, 23.319], [2.4, 5.237, 21.738], [8.038, 1.314, 19.305], [9.441, 5.062, 19.574], [5.896, 1.235, 23.311], [8.806, 3.234, 12.699], [4.146, -0.058, 23.676], [7.93, 6.488, 19.37], [7.647, 9.073, 22.208], [0.648, 3.828, 22.225], [2.395, 2.71, 21.929], [4.165, 8.447, 18.172], [7.644, 2.382, 23.745], [9.395, 1.235, 23.314], [9.397, 2.713, 21.932], [10.91, 6.346, 19.079], [4.011, 2.912, 17.882], [9.193, 3.957, 17.977], [7.647, 7.637, 23.741], [2.391, -0.014, 21.724], [9.402, 5.241, 21.744], [9.394, -0.012, 21.725], [2.4, 7.957, 21.921], [3.579, 8.373, 16.068], [0.645, 2.382, 23.747], [5.896, -0.016, 21.724], [7.593, 4.02, 20.066], [4.147, 3.825, 22.218], [9.447, -0.077, 19.635], [0.658, 4.052, 20.142], [6.042, 5.417, 19.577], [4.149, 7.638, 23.74], [2.172, 5.181, 19.424], [7.558, 8.114, 18.254], [7.583, 2.878, 18.219], [7.377, 7.054, 14.22], [4.15, 4.475, 19.661], [5.898, 6.489, 23.32], [3.11, 1.597, 19.098], [5.554, 7.207, 18.965], [8.697, 6.772, 16.694], [7.644, -0.06, 23.68], [4.151, 5.193, 23.692], [4.357, 9.409, 19.885], [6.298, 7.712, 16.607], [5.693, 10.194, 15.212], [4.148, 9.073, 22.204], [10.242, 7.294, 14.311], [2.105, 1.525, 16.797], [7.649, 5.194, 23.698], [2.76, 7.108, 18.695], [9.399, 7.96, 21.93], [0.516, 9.135, 20.164], [0.936, 8.192, 18.507], [5.898, 2.709, 21.926], [0.656, 5.194, 23.701], [2.394, 1.235, 23.312], [6.187, 9.96, 17.781], [5.767, 8.23, 14.646], [7.009, 5.794, 15.969], [7.267, 1.628, 16.457], [0.649, 9.075, 22.206], [0.643, -0.06, 23.681], [9.401, 6.492, 23.326], [2.012, 7.879, 14.844], [7.647, 3.827, 22.223], [10.927, 0.974, 18.788], [4.145, 2.383, 23.741], [0.652, 7.638, 23.74], [3.506, 2.334, 11.638], [5.695, 2.405, 18.852], [1.617, 3.186, 15.774], [8.809, 9.08, 13.386], [2.316, 9.722, 18.064], [4.049, 3.706, 15.888], [5.901, 0.428, 19.717], [3.378, 0.398, 14.845], [1.908, 4.994, 15.137], [4.128, 8.494, 13.496], [9.421, 8.961, 18.195], [9.056, 0.754, 13.191], [2.236, 4.065, 17.765], [7.816, 4.394, 14.851], [8.558, 2.401, 14.758], [4.389, 0.676, 12.905], [8.46, 5.513, 12.971], [6.383, 4.692, 17.637], [4.604, 1.284, 16.689], [3.748, 4.862, 14.424], [5.123, 6.078, 14.935], [6.658, 9.425, 13.047]]}, "run_times": ["melt and quench of 2 cells with the learned potential PET-MAD, 64 runs (166 atoms): 3,004 to 6,030 s each on 4 vCPUs (AMD EPYC).", "r²SCAN relaxation, 127 runs (166 atoms): 113 to 1,209 s each on 16 vCPUs (AMD EPYC, Intel Xeon).", "HSE06 single point, 4 runs (166 atoms): 428 to 587 s each on 16 vCPUs (AMD EPYC)."]}